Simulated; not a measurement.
{"formula": "MoNi2Pt6", "space_group": "C2/m", "property": "plasma frequency and Fermi velocity", "method": {"name": "r²SCAN", "program": "The DFT code and BoltzTraP2 26.3.1", "known_error": "In our tests on 28 metals, its plasma frequencies missed the measured ones by 13% in the median and were mostly too high, most of all in the magnets Fe and FeSn, at 1.7 and 2.6 times the measured."}, "notes": ["BoltzTraP2 interpolated the bands from 3494 irreducible k-points. The sums over the Fermi surface are at 300 K, without spin–orbit coupling. The plasma frequency is Drude's, unscreened. All electrons are taken to have one mean free path λ, which isn't calculated. Correlations that make electrons heavier are left out."], "structure": {"cell": {"a": 8.628, "b": 3.827, "c": 8.2, "beta": 108.62}, "sites": [["Mo", "2a", 0, 0, 0], ["Ni", "4i", 0.3416, 0, 0.7859], ["Pt", "4i", 0.002, 0, 0.678], ["Pt", "4i", 0.3319, 0, 0.4444], ["Pt", "4i", 0.3341, 0, 0.1061]], "relaxed_in": "r²SCAN", "starting_structure": "a calculated one from the Alexandria database"}, "values": {"plasma_frequency_eV": 3.41, "rms_fermi_velocity_1e5_m_per_s": 2.69, "resistivity_times_mean_free_path_1e-16_ohm_m2": 12.8, "lowest_plasma_frequency_eV": 3.13, "highest_plasma_frequency_eV": 3.67, "resistivity_times_mean_free_path_along_best_axis_1e-16_ohm_m2": 10.7, "resistivity_times_mean_free_path_along_worst_axis_1e-16_ohm_m2": 15.2}, "ground_state": {"method": "r²SCAN", "program": "dft", "energy_above_hull_meV_per_atom": 40, "magnetic_order": "none"}, "notes_on_the_results": {"notes": ["The plasma frequency is 3.67 eV along b, 3.41 at 15° from c and 3.13 at 15° from the normal to the bc plane, with a root mean square of 3.41. On their own k-mesh, these sums have 0.88 states per eV and atom at the Fermi level.", "The resistivity times λ is 10.7 × 10⁻¹⁶ Ω m² along b, 13.2 at 16° from [10−1] and 15.2 at 13° from [101], with a harmonic mean of 12.8."]}, "run_times": {"this_property": ["r²SCAN single point with band energies, 10 runs (9 atoms, 400 k-points): from 11 s (bands at 164 k-points) to 31 s (bands at 1,164 k-points) on 16 vCPUs (AMD EPYC), summing to 3.2 min.", "BoltzTraP2, band interpolation and Boltzmann transport, 3 runs (9 atoms, 8 bands): from 4 s (164 irreducible k-points) to 8 s (1,214 irreducible k-points) on 4 vCPUs (Intel Xeon), summing to 16 s.", "BoltzTraP2, band interpolation and Boltzmann transport (9 atoms, 8 bands, 3,494 irreducible k-points): 36 s on 32 vCPUs (AMD EPYC).", "Together these used 71 vCPU-minutes."]}}